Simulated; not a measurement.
{"formula": "Cr4ZnGaC2", "space_group": "P-6m2", "property": "plasma frequency and Fermi velocity", "method": {"name": "r²SCAN", "program": "The DFT code and BoltzTraP2 26.3.1", "known_error": "In our tests on 28 metals, its plasma frequencies missed the measured ones by 13% in the median and were mostly too high, most of all in the magnets Fe and FeSn, at 1.7 and 2.6 times the measured."}, "notes": ["BoltzTraP2 interpolated the bands from 1104 irreducible k-points. The sums over the Fermi surface are at 300 K, without spin–orbit coupling. The plasma frequency is Drude's, unscreened. All electrons are taken to have one mean free path λ, which isn't calculated. Correlations that make electrons heavier are left out.", "These are the figures of the magnetic order that is given, and can change much with that order.", "The remaining notes are on the crystal's structure and ground state.", "r²SCAN puts the magnetic metals Cr, Fe and Co too low in energy beside many of their compounds, so one that has been made can seem unstable, most of all where that element is among its competing phases.", "r²SCAN can give a metal moments that are too large, or that the real one lacks, and can choose the wrong order."], "caution": "The crystal's structure or ground state is in some doubt; see the notes after the results.", "structure": {"cell": {"a": 2.955, "c": 12.641}, "sites": [["Cr", "2g", 0, 0, 0.3347], ["Cr", "2h", "1/3", "2/3", 0.1701], ["Zn", "1a", 0, 0, 0], ["Ga", "1d", "1/3", "2/3", 0.5], ["C", "2i", "2/3", "1/3", 0.2526]], "relaxed_in": "r²SCAN", "starting_structure": "a calculated one, made by putting other elements into a structure from the Materials Project or the Crystallography Open Database and relaxing it with the learned potential PET-OMat"}, "values": {"plasma_frequency_eV": 2.38, "rms_fermi_velocity_1e5_m_per_s": 3.0, "resistivity_times_mean_free_path_1e-16_ohm_m2": 29.4, "lowest_plasma_frequency_eV": 0.99, "highest_plasma_frequency_eV": 2.83, "resistivity_times_mean_free_path_along_best_axis_1e-16_ohm_m2": 21.3, "resistivity_times_mean_free_path_along_worst_axis_1e-16_ohm_m2": 121, "spin_polarisation_of_current_percent": -9}, "ground_state": {"method": "r²SCAN", "program": "dft", "energy_above_hull_meV_per_atom": 39, "magnetic_order": "ferrimagnetic", "kind_of_order_is_decided_in_this_method": false}, "notes_on_the_results": {"notes": ["The plasma frequency is 2.83 eV in the ab plane and 0.99 along c, with a root mean square of 2.38.", "The resistivity times λ is 21.3 × 10⁻¹⁶ Ω m² in the ab plane and 121 along c, with a harmonic mean of 29.4.", "The mean plasma frequency is 1.60 eV for the majority spin and 1.76 eV for the minority spin, which add in squares. In these sums the two spins have 0.19 and 0.10 states per eV and atom, with root-mean-square velocities of 2.48 and 3.82 × 10⁵ m/s. With one relaxation time, the current's spin polarisation is 9%, in favour of the minority spin.", "The remaining notes are on the crystal's structure and ground state.", "The magnetic order is undecided, since the lowest states are too close to rank with confidence."]}, "run_times": {"this_property": ["r²SCAN single point with band energies, 8 runs (8 atoms, 1,296 k-points, spin-polarised): from 14 s (bands at 208 k-points) to 43 s (bands at 320 k-points) on 16 vCPUs, summing to 3.2 min.", "BoltzTraP2, band interpolation and Boltzmann transport, 4 runs (8 atoms, 12 bands): from 5 s (90 irreducible k-points) to 24 s (1,104 irreducible k-points) on 4 vCPUs (AMD EPYC), summing to 43 s.", "Together these used 54 vCPU-minutes."]}}